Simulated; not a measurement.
{"kind": "a ferroelectric domain wall's energy and its barrier to moving", "material": "BeO", "phase": "wurtzite (P6₃mc), whose non-polar parent has flat hexagonal layers. That phase is assumed, and needn't be the stable one, nor switch in practice", "condition": "on its own relaxed lattice", "wall": "180° wall on (10-10), the zigzag inversion boundary IDB*", "method": "Plane-wave PAW DFT at 0 K, with no applied field and no zero-point energy, in our DFT code, whose builds are named with the runs below. The main method is r²SCAN+rVV10, on whose forces the structures were relaxed. The periodic cell has 36 sites and two walls, and is 21 Å long. Its first two vectors are the single domain's, and its third was free. The two domains were joined at a plane and relaxed, from 3 starts. The learned potential PET-MAD then relaxed 15 shaken or shifted copies of one wall, and found no other low form that passed our tests. The step is a climbing elastic band of 7 images, on which one wall moves by 2.33 Å to its next like place, everywhere at once. PET-MAD relaxed 4 starting paths, and DFT 1 of them, with steps that the potential proposed. All that was done again in r²SCAN and PBEsol, each from its own relaxed crystal. The values in LDA and HSE06 are single points on the main method's structures, stretched to each one's own lattice, which tend to agree better than separate relaxations would. Our DFT code's energies are on a 4×7×1 k-mesh through Γ, where the relaxations had it shifted, at a cutoff of 540 eV (510 in HSE06). Its search for lower electronic states was on for each of those points, which were closed shells, without spin. A real wall moves far more easily, by small nuclei and with the help of heat.", "numerical_checks": "In a few early wurtzites and PbTiO₃, VASP's wall energies and barriers on the same structures lay within 3% of these. In 19 walls a search three times as wide changed no energy by over 0.1%, and lowered no barrier by over 3.4 mJ/m² (7%). In short cells of 17 wurtzites and PbTiO₃ the RPA's wall energies lay 3 to 14% over r²SCAN's, and its barriers within 9%. In AgI, CuI and CuBr its energies were 25 to 290% higher, and its barriers up to 41%. In nine fluorites its energies lay within 3%, but for the Pbca wall's, which were about 10 mJ/m² (35 to 71%) lower, and its barriers were up to 54% higher. In longer cells GaN's values moved by under 1%, and the energy and barrier of PbTiO₃'s 90° wall by 1.5 and 11%.", "series": ["Domain walls in BeO, on its own relaxed lattice, changing the wall", "The 180° wall on (10-10), the zigzag inversion boundary IDB*, in bulk BeO that is strained across its polar axis, changing the biaxial strain", "The 180° wall on (10-10), the zigzag inversion boundary IDB*, in crystals of the wurtzite family on their own lattices, changing the crystal"], "lab_check": "No measured barrier or binding energy was found, nor any directly measured wall energy, so those are unchecked. The main method met five of six marks on walls' structure and gap, which were set beforehand. At GaN's (10-10) wall one domain's Ga layers lie 7.5 pm along c from the other's N layers, against a measured 8 ± 1 (7% less), and the wall expands by 4.7 pm, against 0 ± 4, which is the miss (1.7% of the planes' spacing; Labat et al., doi:10.1021/acsnano.5b03857). That plane is lower than (11-20), as is seen. The gap there is unchanged within 0.4%, where luminescence suggests a fall of 0.55% (arXiv:1607.04036). That met its mark only barely, so small changes of a gap shouldn't be trusted. In GaN with 31% Sc, the steps between facing columns are 2% larger for the metals, and 15% smaller for N, than those imaged in a film that its authors modelled at that share (arXiv:2312.08645).", "wall_energy_mJ_per_m2": {"r²SCAN+rVV10": 229.8, "r²SCAN": 215.5, "PBEsol": 222.7, "LDA": 250.0, "HSE06": 207.5}, "barrier_to_one_step_mJ_per_m2": {"r²SCAN+rVV10": 511.4, "r²SCAN": 505.4, "PBEsol": 485.9, "LDA": 529.9, "HSE06": 509.0}, "agreement": "The methods agree on the sign of the wall's energy, and span 17% of the largest value. The methods agree on the sign of the barrier, and span 8% of the largest value.", "frame": "The wall lies in the xy plane, with the domain A above it and B below, and a step moves it upwards, so that B grows. From the non-polar parent, A's cations are shifted against its anions towards +x, and B's towards −x, and at a 90° wall both towards +z as well. A row is a line of atoms along x.", "in_r²SCAN+rVV10": {"single_domain": {"lattice_Å": {"a": 2.687, "c": 4.364}, "change_of_polarisation_as_the_wall_passes_by_Berry_phases_µC_per_cm2": 248.6}, "expansion_across_the_wall_pm": 2, "offset_of_A's_cation_lattice_from_B's_along_x_and_y_pm": [70, 0], "rows_across_the_wall": {"columns": "element, height above the wall (Å), shift along x (Å) from the middle of its three anions in the basal plane and the two along c", "rows": ["Be -3.9 -0.533", "Be -3.1 -0.538", "Be -1.6 -0.537", "Be -0.8 -0.452", "Be 0.8 0.452", "Be 1.6 0.537", "Be 3.1 0.538", "Be 3.9 0.532", "Be 5.4 0.534"]}, "bonds_and_charges": {"about": "An ion's neighbours are the counter-ions within 1.27 times the mean of its three shortest bonds.", "in_a_domain": {"Be": {"ions_by_number_of_neighbours": {"4": 2}, "shortest_mean_longest_bond_Å": [1.641, 1.643, 1.648], "least_and_most_Bader_charge": [1.76, 1.76]}, "O": {"least_and_most_Bader_charge": [-1.76, -1.76]}}, "within_2.9_Å_of_the_wall": {"Be": {"ions_by_number_of_neighbours": {"4": 4}, "shortest_mean_longest_bond_Å": [1.624, 1.636, 1.662], "least_and_most_Bader_charge": [1.76, 1.76]}, "O": {"least_and_most_Bader_charge": [-1.76, -1.75]}}, "the_same_at_the_top_of_the_step": {"Be": {"ions_by_number_of_neighbours": {"3": 1, "4": 4}, "shortest_mean_longest_bond_Å": [1.578, 1.627, 1.71], "least_and_most_Bader_charge": [1.76, 1.76]}, "O": {"least_and_most_Bader_charge": [-1.77, -1.74]}}}, "step": {"wall's_area_in_the_cell_Å2": 11.7, "images'_energies_meV": [0, 142, 327, 374, 302, 374, 327, 144, 0], "share_of_the_step's_dipole_by_formal_charges": [0.0, 0.11, 0.23, 0.32, 0.5, 0.68, 0.77, 0.89, 1.0], "furthest_move": "Be, by 0.67 Å", "order": "The cell's 2 moving rows go one after another.", "field_that_would_tilt_every_image_below_the_start_to_first_order_MV_per_cm": 34.0}}, "in_r²SCAN": {"lattice_Å": {"a": 2.691, "c": 4.37}, "change_of_polarisation_as_the_wall_passes_by_Berry_phases_µC_per_cm2": 247.8}, "in_PBEsol": {"lattice_Å": {"a": 2.692, "c": 4.371}, "change_of_polarisation_as_the_wall_passes_by_Berry_phases_µC_per_cm2": 247.4}, "beyond_DFT": {"about": "Single points in a shorter cell, of 20 atoms, on the main method's structures and lattice. The RPA is on r²SCAN's orbitals, at 570 eV with a screening cutoff of 400 eV, and its convergence wasn't tested. Our DFT code warned of nothing.", "wall_energy_and_barrier_mJ_per_m2": {"RPA": [228, 534], "r²SCAN": [218, 516]}}, "band_edges": {"about": "On the k-mesh, with the potentials lined up in the middles of the domains.", "r²SCAN+rVV10": {"gap_of_a_single_domain_eV": 8.545, "gap_of_the_cell_with_walls_eV": 8.45, "shifts_of_its_valence_and_conduction_edges_eV": [0.07, -0.03]}, "HSE06": {"gap_of_a_single_domain_eV": 9.653, "gap_of_the_cell_with_walls_eV": 9.564, "shifts_of_its_valence_and_conduction_edges_eV": [0.06, -0.02]}}, "structure_in_r²SCAN+rVV10": {"about": "The atoms within 5.5 Å of the plane where the domains were joined, in Å.", "cell": [[4.364, 0.0, 0.0], [0.0, 2.687, 0.0], [0.0, 1.343, 20.986]], "atoms": ["Be 1.823 1.344 -5.438", "O 0.173 1.344 -5.437", "Be -0.360 1.344 -3.882", "O 2.355 1.344 -3.883", "Be 1.819 0.000 -3.113", "O 0.173 0.000 -3.111", "Be -0.362 0.000 -1.547", "O 2.362 0.000 -1.554", "Be 1.832 1.344 -0.813", "O 0.171 1.344 -0.807", "Be 0.328 1.344 0.822", "O 1.990 1.344 0.816", "Be 2.523 2.687 1.557", "O -0.201 2.687 1.564", "Be 0.342 2.687 3.123", "O 1.987 2.687 3.120", "Be 2.520 1.344 3.892", "O -0.194 1.344 3.892", "Be 0.340 1.344 5.446", "O 1.988 1.344 5.446"]}, "run_times": ["r²SCAN+rVV10 relaxation of the unit cell in our DFT code, with starts or steps proposed by the learned potential PET-MAD, and its Berry phases (4 atoms): 26 s on 8 vCPUs (AMD EPYC).", "r²SCAN+rVV10 relaxations and elastic bands of a clean wall in our DFT code, with starts or steps proposed by the learned potential PET-MAD, 2 runs (20 to 36 atoms): 78 to 187 s each on 16 vCPUs (AMD EPYC, Intel Xeon).", "r²SCAN+rVV10 single points in our DFT code, with a search for lower electronic states (36 atoms): 12 s on 16 vCPUs (AMD EPYC).", "LDA relaxation of the unit cell in our DFT code, with starts or steps proposed by the learned potential PET-MAD, and its Berry phases (4 atoms): 32 s on 8 vCPUs (AMD EPYC).", "LDA single points in our DFT code, with a search for lower electronic states (36 atoms): 8 s on 16 vCPUs (AMD EPYC).", "HSE06 relaxation of the unit cell in our DFT code, with starts or steps proposed by the learned potential PET-MAD (4 atoms): 17 s on 8 vCPUs (AMD EPYC).", "HSE06 single points in our DFT code, with a search for lower electronic states (36 atoms): 13 s on one H200.", "r²SCAN relaxation of the unit cell in our DFT code, with starts or steps proposed by the learned potential PET-MAD, and its Berry phases (4 atoms): 28 s on 8 vCPUs (AMD EPYC).", "r²SCAN relaxations and elastic bands of a clean wall in our DFT code, with starts or steps proposed by the learned potential PET-MAD (36 atoms): 146 s on 16 vCPUs (AMD EPYC).", "r²SCAN single points in our DFT code, with a search for lower electronic states (36 atoms): 13 s on 16 vCPUs (AMD EPYC).", "PBEsol relaxation of the unit cell in our DFT code, with starts or steps proposed by the learned potential PET-MAD, and its Berry phases (4 atoms): 27 s on 8 vCPUs (AMD EPYC).", "PBEsol relaxations and elastic bands of a clean wall in our DFT code, with starts or steps proposed by the learned potential PET-MAD (36 atoms): 141 s on 16 vCPUs (AMD EPYC).", "PBEsol single points in our DFT code, with a search for lower electronic states (36 atoms): 9 s on 16 vCPUs (AMD EPYC).", "single point with r²SCAN, then the RPA, in our DFT code, 3 runs (20 atoms): 12 to 14 s each on one H200."]}